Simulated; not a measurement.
{"formula": "Rb2TcBr5Cl", "space_group": "I4mm", "property": "magnetic ground state among collinear orders", "method": {"name": "r²SCAN+rVV10", "program": "dft", "known_error": "On insulators without a U in our tests, it told rightly whether a magnet has a net moment or is an antiferromagnet in 124 of 135, missed measured ordered moments by 0.4 μB on average, and gave an order to 9 of 22 that really have none. Its competing phases and elements may have used any of our builds. Put on one zero, their energies agreed within 0.13 meV per atom in nine of ten, but about one magnetic run in fifty ended in another state."}, "notes": ["The moments are spins alone, and a site's is that within a sphere whose radius is about 0.4 of its atom's shortest bond. That holds only a third to three quarters of a 4d or 5d ion's spin.", "A label such as Br1 counts that element's sites, in the structure's order.", "Without a U, the gap in r²SCAN+rVV10 of a compound with moments on an open d shell can be several times too narrow."], "caution": "Some of these results are doubtful; see the notes after them.", "structure": {"cell": {"a": 7.319, "c": 10.292}, "sites": [["Rb", "4b", 0, 0.5, 0], ["Tc", "2a", 0, 0, 0.2486], ["Br", "2a", 0, 0, 0.4925], ["Br", "8c", 0.2434, 0.2434, 0.25], ["Cl", "2a", 0, 0, 0.0186]], "relaxed_in": "r²SCAN+rVV10", "starting_structure": "a calculated one from the Alexandria database"}, "values": {"magnetic_order": "antiferromagnetic", "kind_of_order_is_decided_in_this_method": true, "net_moment_μB_per_formula_unit": 0.0, "site_moments_μB": {"Tc": [2.08, -2.08], "Br1": [0.03, -0.03], "Cl": [0.05, -0.05]}, "list_of_orders": [{"order": "the ground state's order (spins opposed in half of the Tc–Tc pairs at 7.30 Å and all at 7.32 Å)", "energy_meV_per_magnetic_atom": -12.6}, {"order": "spins opposed in all of the Tc–Tc pairs at 7.30 Å and none at 7.32 Å", "energy_meV_per_magnetic_atom": -11.1}, {"order": "spins opposed in half of the Tc–Tc pairs at 7.30 Å and half at 7.32 Å", "energy_meV_per_magnetic_atom": -9.1}, {"order": "parallel spins", "energy_meV_per_magnetic_atom": 0}]}, "ground_state": {"method": "r²SCAN+rVV10", "program": "dft", "energy_above_hull_meV_per_atom": 3}, "notes_on_the_results": {"notes": ["By their coarse meshes of k-points, the list's energies can be several meV off.", "Spins are opposed in half of the Tc–Tc pairs at 7.30 Å and in all at 7.32 Å. The spins form alternating (110) layers, 5.2 Å apart. With its spins parallel, the net moment is 3.00 μB per formula unit, which counts the spin outside the spheres too.", "This is the lowest state found from five collinear starts. The list's distances and energies, per Tc, are from rougher runs with fewer k-points, on the structure relaxed from parallel spins. With the full k-points, and relaxed only where that promised a gain, this state lies 12.4 meV per Tc below parallel spins. Relaxing this order promised next to no gain, so its structure is the one to which the parallel start relaxed. The list leaves out the state without moments, which lies at +1524."]}}